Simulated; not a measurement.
{"formula": "DyAuIn", "space_group": "P-62m", "property": "phonon-limited electrical resistivity", "method": {"name": "Harmonic phonons and their coupling to the electrons by linear response in r²SCAN, without spin–orbit coupling, and then the Boltzmann equation, whose result our own script scales to the converged plasma energy", "program": "our DFT code", "known_error": "In our tests it gave 0.35 to 1.6 times the measured resistivities of 37 compounds, and typically 0.85 times, but no crystal in those tests has 4f moments."}, "notes": ["The mesh of phonons stands for a supercell 12 Å wide. The electrons' smearing of 0.4 eV, with which the phonons were calculated, can hide a weak charge-density wave. For the sums over the Fermi surface, the phonons and their coupling were interpolated onto a much denser mesh.", "The resistivity that is given without an axis is the inverse of the conductivity's mean over directions, the mean free path is a mean too, and the plasma energy a root mean square.", "The 4f moments of Dy, which would scatter the carriers too, are left out. Spin–orbit coupling is left out, which may matter with Au.", "In our tests on 20 superconductors, λ in r²SCAN was typically 1.5 times the value inferred from experiment.", "The remaining notes are on the crystal's structure and ground state.", "Dy is calculated as trivalent, with its 4f electrons held in the core, so their moment and levels are left out. Its PAW file is pslibrary's, regenerated with an added f projector that was set by agreement with VASP.", "The ground state's values with spin–orbit coupling are our DFT code's without it, plus the changes that VASP finds in r²SCAN, since our DFT code can't add it with our PAW files that hold 4f electrons in the core."], "caution": "The crystal's structure or ground state is in some doubt; see the notes after the results.", "values": {"resistivity_300K_microohm_cm": 40, "resistivity_by_axis_300K_microohm_cm": {"a": 110, "c": 17}, "resistivity_rise_300K_percent_per_K": 0.34, "resistivity_77K_microohm_cm": 8.8, "resistivity_of_8nm_wire_along_best_of_three_axes_300K_microohm_cm": 22, "current_weighted_mean_free_path_300K_nm": 7.2, "drude_lifetime_300K_fs": 11, "electronic_thermal_conductivity_by_wiedemann_franz_300K_W_per_m_K": 18, "plasma_energy_eV": 3.4, "plasma_energy_by_axis_eV": {"a": 1.7, "c": 5.4}, "root_mean_square_fermi_speed_1e6_m_per_s": 0.56, "states_of_both_spins_at_fermi_level_per_eV_per_atom": 0.32, "electron_phonon_coupling_lambda": 0.3, "transport_electron_phonon_coupling": 0.41, "phonon_energy_below_which_half_of_the_transport_coupling_lies_meV": 7.5, "phonon_energy_below_which_half_of_the_resistivity_at_77K_lies_meV": 7.1}, "structure": {"cell": {"a": 7.738, "c": 3.919}, "sites": [["Dy", "3f", 0.4034, 0, 0], ["Au", "1a", 0, 0, 0], ["Au", "2d", "1/3", "2/3", 0.5], ["In", "3g", 0.7378, 0, 0.5]], "relaxed_in": "r²SCAN", "starting_structure": "a measured one from the Crystallography Open Database"}, "ground_state": {"method": "r²SCAN", "program": "our DFT code", "energy_above_hull_meV_per_atom": 0, "magnetic_order_without_4f_moments": "none"}, "notes_on_the_results": {"notes": ["In μΩ cm, the resistivity is 1207 times the transport coupling, λ_tr, over the square of the plasma energy in eV, times 0.99 for how fully 300 K excites the phonons, and times 0.94 for the rest: the current favours the states that scatter least, and the bands change within kT of the Fermi level. The rise with temperature and the value at 77 K are by Ziman's formula, which at 77 K lay 10 to 80% above the full Boltzmann equation in our tests.", "The wire is a square one along c, the best of three directions at right angles, whose walls scatter every electron diffusely. Wires in other directions may differ: in our two tests on cubic metals, they gave up to 7% more in NiAl, and about twice as much in ReO₃.", "The mean free path isn't scaled to the converged plasma energy, and its convergence with the mesh for the Fermi surface wasn't checked. With an eighth of the points on the mesh for the Fermi surface, the resistivity comes out within 1%, and the wire's differs by 2%. The full mesh's density of states is within 3% of the converged one. The phonons' own mesh wasn't refined. At q = (0, 0, 0.5) and q = (0.5, 0, 0.5) in the reciprocal axes of the cell that is given, where a distortion would double the primitive cell, the phonons are merely interpolated, so an instability there could be missed. Correcting the interpolated phonons on a finer mesh of k-points moves λ by an estimated 19%, so it is rougher than usual.", "The remaining notes are on the crystal's structure and ground state.", "Learned potentials relaxed some other structures of this formula and put them higher, and DFT didn't calculate them, so one may still be lower."]}, "run_times": {"this_property": ["Our DFT code, r²SCAN single point, 2 runs (9 atoms): 14 s (54 k-points) and 35 s (637 k-points) on 4 vCPUs (Intel Xeon).", "Our DFT code, r²SCAN relaxation (9 atoms, 250 k-points, 6 steps): 50 s on 4 vCPUs (Intel Xeon).", "Our DFT code, r²SCAN relaxation (9 atoms, 637 k-points, 5 steps): 24 s on 16 vCPUs (Intel Xeon).", "Our DFT code, r²SCAN DFPT electron–phonon coupling with its ground state, Boltzmann resistivity and Eliashberg equations (9 atoms, 324 k-points, 12-point q-mesh, 6,144-point fine k- and q-mesh): 13 min on 60 vCPUs (Intel Xeon).", "Together these used 14 vCPU-hours."]}}